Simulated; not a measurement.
{"formula": "C5H9Cl2O3V", "space_group": "C2/c", "property": "Bader charges", "method": {"name": "r²SCAN+rVV10, with Bader's analysis of the density", "program": "our DFT code", "known_error": "In our tests on over 100 crystals, our DFT code's and VASP's mean charges of an element differed by 0.01 e in the median, and by about 0.3 e at most, in perchlorates, where our DFT code's match a calculation with all the electrons."}, "notes": ["Sites are numbered by element in the order of the structure's list, and are given only where an element's atoms differ by 0.05 e or more.", "A Bader charge is not an oxidation state: in a salt it's usually smaller, and in an alloy it also counts how the atoms share the space.", "Our own script averages the atoms' charges, and gives any maximum of the density on a bond between two like atoms of a non-metal or metalloid to those atoms.", "The remaining notes are on the crystal's structure and ground state.", "In a crystal of molecules, the gap in r²SCAN+rVV10 was typically 35 to 45% narrower than by G₀W₀ in our tests."], "structure": {"cell": {"a": 19.335, "b": 7.386, "c": 12.89, "beta": 116.78}, "sites": [["V", "8f", 0.1089, 0.0039, 0.0817], ["H", "8f", 0.0196, 0.4923, 0.1127], ["H", "8f", 0.071, 0.1459, 0.3057], ["H", "8f", 0.0891, 0.4508, 0.0602], ["H", "8f", 0.0808, 0.4611, 0.3519], ["H", "8f", 0.131, 0.3347, 0.7525], ["H", "8f", 0.1959, 0.5008, 0.7503], ["H", "8f", 0.1807, 0.4133, 0.4227], ["H", "8f", 0.2042, 0.0439, 0.4013], ["H", "8f", 0.2316, 0.1954, 0.3176], ["C", "8f", 0.0772, 0.4388, 0.1348], ["C", "8f", 0.1122, 0.2218, 0.2865], ["C", "8f", 0.1387, 0.4793, 0.7454], ["C", "8f", 0.1294, 0.4108, 0.3387], ["C", "8f", 0.1847, 0.1101, 0.3168], ["O", "8f", 0.0773, 0.2471, 0.1609], ["O", "8f", 0.1248, 0.1797, 0.534], ["O", "8f", 0.1694, 0.0256, 0.7318], ["Cl", "8f", 0.0037, 0.117, 0.9024], ["Cl", "8f", 0.1843, 0.1955, 0.0455]], "relaxed_in": "r²SCAN+rVV10", "starting_structure": "a measured one from the Crystallography Open Database"}, "values": {"mean_charges_e": {"V": 2.14, "H": 0.05, "C": 0.27, "O": -0.94, "Cl": -0.55}, "charges_of_unlike_sites_e": {"H1": 0.03, "H2": 0.06, "H3": 0.06, "H4": 0.02, "H5": 0.06, "H6": 0.03, "H7": 0.04, "H8": 0.08, "H9": 0.07, "C1": 0.42, "C2": 0.43, "C3": 0.01, "C4": 0.02, "C5": 0.47, "O1": -1.11, "O2": -0.72, "O3": -1.0, "Cl1": -0.58, "Cl2": -0.52}, "mean_basin_volumes_Å3": {"V": 7.3, "H": 6.4, "C": 7.8, "O": 14.2, "Cl": 28.9}}, "ground_state": {"method": "r²SCAN+rVV10", "program": "our DFT code", "energy_above_hull_meV_per_atom": 169, "magnetic_order": "none"}, "notes_on_the_results": {"notes": ["The remaining notes are on the crystal's structure and ground state.", "Its volume ends 5% smaller than in the measured structure from which it began. The calculation leaves out thermal and zero-point expansion."]}, "run_times": {"this_property": ["Our DFT code, r²SCAN+rVV10 single point with Bader charges (80 atoms, 60 k-points): 67 s on 16 vCPUs (Intel Xeon)."]}}